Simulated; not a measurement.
{"formula": "La2CuAgSi2", "space_group": "P-6m2", "property": "plasma frequency and Fermi velocity", "method": {"name": "r²SCAN", "program": "The DFT code and BoltzTraP2 26.3.1", "known_error": "In our tests on 28 metals, its plasma frequencies missed the measured ones by 13% in the median and were mostly too high, most of all in the magnets Fe and FeSn, at 1.7 and 2.6 times the measured."}, "notes": ["BoltzTraP2 interpolated the bands from 288 irreducible k-points. The sums over the Fermi surface are at 300 K, without spin–orbit coupling. The plasma frequency is Drude's, unscreened. All electrons are taken to have one mean free path λ, which isn't calculated. Correlations that make electrons heavier are left out."], "values": {"plasma_frequency_eV": 2.06, "rms_fermi_velocity_1e5_m_per_s": 3.73, "resistivity_times_mean_free_path_1e-16_ohm_m2": 49.5, "lowest_plasma_frequency_eV": 0.84, "highest_plasma_frequency_eV": 2.45, "resistivity_times_mean_free_path_along_best_axis_1e-16_ohm_m2": 36.3, "resistivity_times_mean_free_path_along_worst_axis_1e-16_ohm_m2": 182}, "structure": {"cell": {"a": 4.362, "c": 8.247}, "sites": [["La", "2g", 0, 0, 0.2445], ["Cu", "1c", "1/3", "2/3", 0], ["Ag", "1f", "2/3", "1/3", 0.5], ["Si", "1d", "1/3", "2/3", 0.5], ["Si", "1e", "2/3", "1/3", 0]], "relaxed_in": "r²SCAN", "starting_structure": "a calculated one from the Open Quantum Materials Database"}, "ground_state": {"method": "r²SCAN", "program": "dft", "energy_above_hull_meV_per_atom": 26, "magnetic_order": "none"}, "notes_on_the_results": {"notes": ["The plasma frequency is 2.45 eV in the ab plane and 0.84 along c, with a root mean square of 2.06. On their own k-mesh, these sums have 0.26 states per eV and atom at the Fermi level.", "The resistivity times λ is 36.3 × 10⁻¹⁶ Ω m² in the ab plane and 182 along c, with a harmonic mean of 49.5."]}, "run_times": {"this_property": ["r²SCAN single point with band energies, 2 runs (6 atoms, 405 k-points): 15 s (bands at 135 k-points) and 17 s (bands at 64 k-points) on 4 vCPUs (AMD EPYC).", "r²SCAN single point with band energies, 3 runs (6 atoms, 405 k-points): from 10 s (bands at 288 k-points) to 12 s (bands at 320 k-points) on 16 vCPUs (AMD EPYC), summing to 33 s.", "BoltzTraP2, band interpolation and Boltzmann transport, 3 runs (6 atoms, 6 bands): from 3 s (64 irreducible k-points) to 4 s (288 irreducible k-points) on 4 vCPUs (Intel Xeon), summing to 10 s.", "Together these used 12 vCPU-minutes."]}}